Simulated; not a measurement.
{"formula": "Mg2Rh5B2Sb", "space_group": "P4/mbm", "property": "relaxed structure and formation energy", "method": {"name": "r²SCAN", "program": "dft", "known_error": "On alloys and other crystals with few anions or none in our tests, it missed measured formation enthalpies by 0.05 eV per atom and volumes by 1.5% on average. Its competing phases and elements may have used any of our builds. Put on one zero, their energies agreed within 0.13 meV per atom in nine of ten, but about one magnetic run in fifty ended in another state."}, "notes": ["A learned potential took the relaxation's first steps, and DFT finished it. No distortion of lower symmetry was looked for, except any that an order of spins or orbitals brings, so the crystal may be unstable against one.", "The values with spin–orbit coupling rest on a further run, with no atom moved. All the others leave it out.", "The hull is built from a list of measured and predicted phases of these elements, in the same method. Most of those were relaxed by a learned potential and then loosely by DFT, which in a few left the potential's cell as it was.", "In our tests the cohesive energies of 22 transition metals missed by 0.4 eV per atom on average, and a compound carries its elements' errors in proportion.", "The states at the Fermi level are averaged over about 0.1 eV.", "A label such as Rh1 counts that element's sites, in the structure's order.", "Our list of phases has no other structure of this formula, so none was compared."], "values": {"formation_energy_eV_per_atom": -0.594, "energy_above_hull_meV_per_atom": 0, "cohesive_energy_eV_per_atom": 5.15, "band_gap_eV": 0.0, "states_at_fermi_level_per_eV_per_atom": 0.36, "unenhanced_sommerfeld_coefficient_mJ_per_K2_per_mol_of_atoms": 0.86, "density_g_per_cm3": 8.69, "volume_Å3_per_atom": 13.5, "magnetic_order": "none", "formation_energy_with_spin_orbit_eV_per_atom": -0.59, "band_gap_with_spin_orbit_eV": 0.0, "states_at_fermi_level_with_spin_orbit_per_eV_per_atom": 0.36, "dimensions_of_bonding": 3, "is_polar": false, "nearest_neighbours_Å": {"Rh–B": 2.16, "Rh–Sb": 2.67, "Mg–B": 2.73}, "neighbours": {"Mg": "3 B (1 at 2.73 and 2 at 2.86 Å), 10 Rh (2 at 2.78, 4 at 2.86 and 4 at 2.96 Å) and 2 Mg at 3.00 Å", "Rh1": "4 B at 2.22 Å, 6 Rh (4 at 2.74 and 2 at 3.00 Å) and 4 Mg at 2.78 Å", "Rh2": "2 B at 2.16 Å (88° apart), 2 Sb at 2.67 Å, 6 Rh at 2.74 to 3.13 Å and 4 Mg (2 at 2.86 and 2 at 2.96 Å)", "B": "6 Rh (4 at 2.16 and 2 at 2.22 Å) and 3 Mg (1 at 2.73 and 2 at 2.86 Å)", "Sb": "8 Rh at 2.67 Å and 2 Sb at 3.00 Å"}, "shortest_distances_of_other_pairs_Å": {"Mg–Sb": 3.51}, "lowest_mixture_of_other_formulas": [{"formula": "Mg2Rh5B3", "space_group": "P4/mbm", "share_of_atoms": 0.667, "formation_energy_eV_per_atom": -0.557, "structure_is_by_analogy": true}, {"formula": "Mg2Rh3Sb", "space_group": "P-3m1", "share_of_atoms": 0.2, "formation_energy_eV_per_atom": -0.637, "structure_is_from": "OQMD"}, {"formula": "RhSb", "space_group": "Pnma", "share_of_atoms": 0.133, "formation_energy_eV_per_atom": -0.524, "structure_is_from": "the Materials Project"}], "energy_above_that_mixture_meV_per_atom": -26}, "structure": {"cell": {"a": 9.494, "c": 2.995}, "sites": [["Mg", "4g", 0.1743, 0.6743, 0], ["Rh", "2c", 0, 0.5, 0.5], ["Rh", "8j", 0.0734, 0.2211, 0.5], ["B", "4g", 0.3779, 0.8779, 0], ["Sb", "2a", 0, 0, 0]], "relaxed_in": "r²SCAN", "before_relaxation": {"source": "a calculated one from the Alexandria database", "space_group": "P4/mbm", "cell": {"a": 9.571, "c": 3.02}, "sites": [["Mg", "4g", 0.1743, 0.6743, 0], ["Rh", "2c", 0, 0.5, 0.5], ["Rh", "8j", 0.0734, 0.2211, 0.5], ["B", "4g", 0.3784, 0.8784, 0], ["Sb", "2a", 0, 0, 0]]}}, "notes_on_the_results": {"notes": ["The formation energy is relative to hcp Mg, fcc Rh, α-rhombohedral B and rhombohedral Sb.", "The relaxed crystal is itself among the listed phases, one from Alexandria.", "No lower state came from starting with parallel or opposed spins."]}, "run_times": {"relaxation_and_ground_state": ["The learned potential PET-MAD, first guess at the structure, which DFT may not use (20 atoms): 13 s on 4 vCPUs (AMD EPYC).", "r²SCAN single point, 7 runs (20 atoms): from 14 s (112 k-points, light settings) to 37 s (112 k-points, spin-polarised, light settings) on 4 vCPUs (AMD EPYC), summing to 3.2 min.", "r²SCAN single point, 6 runs: from 8 s (20 atoms, 112 k-points, spin-polarised, light settings) to 21 s (40 atoms, 72 k-points, spin-polarised, light settings) on 16 vCPUs (AMD EPYC), summing to 87 s.", "r²SCAN relaxation, 2 runs (20 atoms): 16 s (144 k-points, 6 steps) and 22 s (324 k-points, 5 steps) on 16 vCPUs (AMD EPYC).", "r²SCAN single point with band energies (20 atoms, 162 k-points, bands at 114 k-points): 20 s on 16 vCPUs (AMD EPYC).", "r²SCAN single point with density of states (20 atoms, 90 k-points, 720-point k-mesh for the density of states): 14 s on 16 vCPUs (AMD EPYC).", "r²SCAN+SOC single point with density of states (20 atoms, 90 k-points, 720-point k-mesh for the density of states): 38 s on 16 vCPUs (AMD EPYC).", "Together these used 66 vCPU-minutes."]}}